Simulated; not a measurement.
{"formula": "Na3Sn2ClF6", "space_group": "R-3c", "property": "point defect", "of": {"defect": "F vacancy"}, "method": {"name": "DD-RSH-CAM supercell at one k-point, with the atoms held where r²SCAN left them after a search in PBEsol, and corrected for its size", "program": "VASP 6.6.1, with our DFT code for the band gap and the permittivities, and pydefect 0.10.1 for the correction", "known_error": "Seven anion vacancies' levels were 0.2 eV from measured ones on average."}, "notes": ["Charges from +1 to −1 were calculated, in a supercell of 72 atoms whose images lie 9.9 Å apart. There, at one mean-value k-point, away from Γ, VASP relaxed six defect structures with PBEsol, and then, with r²SCAN, the best at each charge that the defect held. A relaxation stops, often at its first step in the second functional, once it is predicted to gain under 4 meV more in the first or 8 meV in the second, and that gain is counted. One that runs out of steps may have up to 50 meV left. The size correction (after Kumagai and Oba) uses a static permittivity of 6.1 to 13.3 by axis.", "VASP then ran DD-RSH-CAM on four of the defect's structures and on the perfect cell, with the atoms held. Those are the states that were stable in r²SCAN or might become so, and the hybrid hasn't tested any other charge. The valence-band top is the perfect cell's highest level, moved by r²SCAN's step from its k-point to the true top, and the gap of 5.8 eV is DD-RSH-CAM's by our DFT code. These values leave out spin–orbit coupling, which narrows the ground state's gap by 0.02 eV. DD-RSH-CAM's share of exact exchange falls from 100% at short range to 35% at long range, which is the inverse of the crystal's electronic permittivity, and is half way between at 0.4 Å.", "The remaining notes are on the crystal's structure and ground state.", "The gap of a halide in r²SCAN is typically 25 to 35% too narrow, by our tests."], "caution": "Some of these results are doubtful; see the notes after them.", "values": {"host_band_gap_eV": 5.84, "stable_charges": [1, 0, -1], "transition_levels": [{"charges": "+1/0", "above_valence_band_eV": 4.44, "below_conduction_band_eV": 1.4}, {"charges": "0/-1", "above_valence_band_eV": 4.75, "below_conduction_band_eV": 1.09}]}, "structure": {"cell": {"a": 5.722, "c": 42.993}, "sites": [["Na", "6b", 0, 0, 0], ["Na", "12c", 0, 0, 0.1844], ["Sn", "12c", 0, 0, 0.1081], ["Cl", "6a", 0, 0, 0.25], ["F", "36f", 0.0434, 0.418, 0.3069]], "relaxed_in": "r²SCAN", "starting_structure": "a calculated one from the Materials Cloud three-dimensional crystals database, as copied in the data set Massive Atomic Diversity"}, "ground_state": {"method": "r²SCAN", "program": "our DFT code", "energy_above_hull_meV_per_atom": 0, "magnetic_order": "none"}, "notes_on_the_results": {"notes": ["As the Fermi level rises through the gap, the defect's charge goes from +1 to 0, then −1. (+1/0) lies 4.44 eV above the valence-band top and 1.40 eV below the conduction-band bottom. (0/−1) lies 4.75 eV above the valence-band top and 1.09 eV below the conduction-band bottom.", "Counting from the valence-band top, the study from r²SCAN's energies, in HSE06's gap of 4.2 eV, has (+1/0) at 2.47 eV; (0/−1) unsettled at 4.05 eV. That puts (+1/0) 1.77 eV below HSE06's conduction-band bottom. That study's energy at a charge of 0 isn't plain r²SCAN's, whose self-interaction tends to spread a carrier. The trapped electron's energy is taken from its orbital, as calculated in the same structure without that carrier.", "At a charge of +1, its nearest Sn (at first 2.08 Å away) moves about 0.4 Å outwards, and its 3 nearest Na (at first 2.27 to 2.45 Å away) move about 0.15 Å outwards. At a charge of 0, with one unpaired electron and 75% of the atoms' spin on two Sn, its nearest Sn (at first 2.08 Å away) moves about 0.7 Å outwards, and its 3 nearest Na (at first 2.27 to 2.45 Å away) move by up to 0.2 Å outwards. At a charge of −1, its nearest Sn (at first 2.08 Å away) moves about 0.05 Å inwards, and its 3 nearest Na (at first 2.27 to 2.45 Å away) move by up to 0.1 Å outwards and 0.1 Å inwards.", "At a charge of −1, DD-RSH-CAM leaves a force of 0.8 eV/Å, net of any in the perfect cell, on an atom, so that state might gain up to some tenths of an eV by relaxing. With self-interaction taken out, the study in r²SCAN traps an electron 1.77 eV from the conduction-band bottom, at a charge of 0. Methods can differ by half an eV or more on such a carrier, even on one structure.", "In the study in r²SCAN, the last electron at a charge of −1 is bound hardly more deeply, if at all, than one that traps itself in the perfect crystal, which gains 0.79 eV with its self-interaction avoided. So it may belong or pass to the host, and that charge may not be stable. In our tests on seven alkali halides, DD-RSH-CAM's gap was within 0.45 eV of the measured one in five, and 0.8 and 1.3 eV too wide in the two fluorides. So this gap may be too wide, and levels may lie nearer one edge or both than is given."]}, "run_times": {"this_property": ["Our DFT code, r²SCAN DFPT permittivity and Born charges with their ground state (24 atoms, 32 k-points, further k-points of its own for the field's response): 22 s on 16 vCPUs (AMD EPYC).", "Our DFT code, RPA@r²SCAN dielectric matrix at one q-point with its ground state (24 atoms, 4 k-points, 1,695 empty bands, 150 eV screening cutoff): 90 s on 16 vCPUs (Intel Xeon).", "Our DFT code, DD-RSH-CAM single point (24 atoms, 16 k-points): 71 s on 16 vCPUs (Intel Xeon).", "Our DFT code, DD-RSH-CAM's screened stand-in single point with band energies (24 atoms, 16 k-points, bands at 2 k-points): 76 s on 16 vCPUs (AMD EPYC).", "Our DFT code, r²SCAN single point (24 atoms, 32 k-points): 11 s on 4 vCPUs (AMD EPYC).", "Our DFT code, HSE06 single point with band energies (24 atoms, 16 k-points, bands at 2 k-points): 75 s on 16 vCPUs (AMD EPYC).", "Our DFT code, r²SCAN single point with band energies (24 atoms, 50 k-points, bands at 4 k-points): 13 s on 4 vCPUs (AMD EPYC).", "Our DFT code, r²SCAN DFPT Γ-point phonons, permittivity and Born charges with their ground state (24 atoms, 32 k-points, further k-points of its own for the field's response): 70 s on 16 vCPUs (AMD EPYC).", "pydefect, finite-size charge corrections, 10 runs: 2 to 3 s each on 4 vCPUs, summing to 25 s.", "Its runs, timed or not, include those on the perfect crystal, and the semilocal search for the defect's structures."]}}